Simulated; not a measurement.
{"formula": "Cu11Mg4O15", "space_group": "Pm", "property": "effective masses", "method": {"name": "r²SCAN without spin–orbit coupling or phonons, as the bare bands' conductivity masses, averaged over each edge's carriers at 300 K", "program": "The DFT code and BoltzTraP2 26.3.1"}, "notes": ["A carrier's mass is the harmonic mean over directions.", "The distance to the next band is the least at one k-point, among the states within 0.1 eV of the edge.", "The moments are held in their order, which a real crystal may have lost at 300 K. Another order, even of nearly the same energy, can halve or double a heavy mass.", "Values are capped at 50 mₑ. A heavier mass is only rough, and the interpolation's noise can make it far too light.", "The remaining notes are on the crystal's structure and ground state.", "r²SCAN can choose the wrong magnetic order, or give one to a crystal that really has none."], "caution": "Some of these results are doubtful; see the notes after them.", "values": {"electron_mass_mₑ": 12, "electron_masses_by_direction_mₑ": {"along b": 4.2, "at 2° from the normal to the bc plane": "over 50", "at 2° from c": "over 50"}, "electron_density_of_states_mass_mₑ": 7.8, "effective_density_of_conduction_states_at_300_K_per_cm3": 5.5e+20, "distance_to_the_next_conduction_band_of_its_spin_eV": 0.01, "hole_mass_mₑ": 1.6, "hole_masses_by_direction_mₑ": {"along b": 0.55, "at 3° from a": "over 50", "at 3° from the normal to the ab plane": "over 50"}, "hole_density_of_states_mass_mₑ": 3.7, "effective_density_of_valence_states_at_300_K_per_cm3": 1.8e+20, "distance_to_the_next_valence_band_of_its_spin_eV": 0.03}, "structure": {"cell": {"a": 9.401, "b": 3.981, "c": 16.02, "beta": 91.56}, "sites": [["Cu", "1a", 0, 0, 0], ["Cu", "1a", 0.0014, 0, 0.607], ["Cu", "1a", 0.0088, 0, 0.1988], ["Cu", "1a", 0.0149, 0, 0.4022], ["Cu", "1a", 0.3301, 0, 0.6436], ["Cu", "1a", 0.3455, 0, 0.4395], ["Cu", "1a", 0.6645, 0, 0.7965], ["Cu", "1a", 0.673, 0, 0.9991], ["Cu", "1a", 0.6769, 0, 0.5924], ["Cu", "1a", 0.6812, 0, 0.1996], ["Cu", "1a", 0.6891, 0, 0.3958], ["Cu", "1a", 0.9888, 0, 0.8046], ["Cu", "1b", 0.1613, 0.5, 0.7357], ["Cu", "1b", 0.1702, 0.5, 0.9336], ["Cu", "1b", 0.1752, 0.5, 0.5365], ["Cu", "1b", 0.1801, 0.5, 0.1334], ["Cu", "1b", 0.1866, 0.5, 0.3344], ["Cu", "1b", 0.4898, 0.5, 0.7314], ["Cu", "1b", 0.4965, 0.5, 0.9328], ["Cu", "1b", 0.5036, 0.5, 0.5271], ["Cu", "1b", 0.5072, 0.5, 0.1311], ["Cu", "1b", 0.5151, 0.5, 0.3282], ["Mg", "1a", 0.3279, 0, 0.8427], ["Mg", "1a", 0.3388, 0, 0.0418], ["Mg", "1a", 0.3492, 0, 0.2405], ["Mg", "1b", 0.8296, 0.5, 0.8912], ["Mg", "1b", 0.8309, 0.5, 0.6907], ["Mg", "1b", 0.8404, 0.5, 0.0903], ["Mg", "1b", 0.8469, 0.5, 0.49], ["Mg", "1b", 0.8499, 0.5, 0.2897], ["O", "1a", 0.1667, 0, 0.7509], ["O", "1a", 0.1812, 0, 0.9455], ["O", "1a", 0.1825, 0, 0.5537], ["O", "1a", 0.1902, 0, 0.1445], ["O", "1a", 0.1985, 0, 0.3476], ["O", "1a", 0.4759, 0, 0.7408], ["O", "1a", 0.4872, 0, 0.9429], ["O", "1a", 0.4966, 0, 0.1415], ["O", "1a", 0.4984, 0, 0.5292], ["O", "1a", 0.5143, 0, 0.3312], ["O", "1a", 0.8246, 0, 0.8723], ["O", "1a", 0.8317, 0, 0.6717], ["O", "1a", 0.8398, 0, 0.0707], ["O", "1a", 0.8498, 0, 0.2703], ["O", "1a", 0.851, 0, 0.4709], ["O", "1b", 0.0052, 0.5, 0.3901], ["O", "1b", 0.322, 0.5, 0.6627], ["O", "1b", 0.3303, 0.5, 0.8616], ["O", "1b", 0.3322, 0.5, 0.4616], ["O", "1b", 0.3391, 0.5, 0.0611], ["O", "1b", 0.3437, 0.5, 0.2611], ["O", "1b", 0.6748, 0.5, 0.7852], ["O", "1b", 0.682, 0.5, 0.9883], ["O", "1b", 0.687, 0.5, 0.583], ["O", "1b", 0.6923, 0.5, 0.1871], ["O", "1b", 0.699, 0.5, 0.3854], ["O", "1b", 0.9801, 0.5, 0.7917], ["O", "1b", 0.9887, 0.5, 0.9885], ["O", "1b", 0.9934, 0.5, 0.5929], ["O", "1b", 0.9987, 0.5, 0.1884]], "relaxed_in": "r²SCAN", "starting_structure": "a calculated one from the Materials Project"}, "ground_state": {"method": "r²SCAN", "program": "dft", "energy_above_hull_meV_per_atom": 48, "magnetic_order": "antiferromagnetic"}, "notes_on_the_results": {"notes": ["Electrons: 4.25 mₑ along b, 72 at 2° from the normal to the bc plane and 1000 at 2° from c, with a harmonic mean of 12.0. Their density-of-states mass, with all bands and valleys, is 7.81 mₑ. At the edge's own wavevector, the next band of its spin lies 0.05 eV higher. Among the states within 0.1 eV of the edge, that vertical distance falls to about 0.01 eV.", "Holes: 0.55 mₑ along b, 100 at 3° from a and 650 at 3° from the normal to the ab plane, with a harmonic mean of 1.63. Their density-of-states mass, with all bands and valleys, is 3.72 mₑ. At the edge's own wavevector, the next band of its spin lies 0.08 eV lower. Among the states within 0.1 eV of the edge, that vertical distance falls to about 0.03 eV.", "The gap of these bands, 0.79 eV, is well under HSE06's, 3.15, but HSE06 can overstate the gaps of such compounds, so either may be the nearer.", "The magnetic cell is twice as large as the crystal's primitive cell. That folds the bands, so the next band can be the same one, brought from another wavevector.", "The remaining notes are on the crystal's structure and ground state.", "The crystal's relaxation began in space group Pmm2 with 60 atoms in the primitive cell, and didn't keep that symmetry.", "Without a U, the gap in r²SCAN of a compound with moments on an open d shell can be several times too narrow."], "on_the_method": {"known_error": "We have no test on magnets or on bands as narrow as its electrons', whose masses depend strongly on the functional, and whose real carriers often hop as small polarons."}}, "run_times": {"this_property": ["r²SCAN single point with band energies, 18 runs (120 atoms, 40 k-points, spin-polarised): from 9.6 min (bands at 26 k-points) to 47 min (bands at 64 k-points) on 16 vCPUs, summing to 7.9 h.", "BoltzTraP2, band interpolation and Boltzmann transport (120 atoms, 68 bands, 436 irreducible k-points): 10 s on 4 vCPUs (AMD EPYC).", "Together these used 126 vCPU-hours."]}}